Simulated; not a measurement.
{"compound": "Al(C2H6Te)Cl3", "formula": "C2H6AlCl3Te", "g_per_mol": 291.0, "ligands_with_charges_guessed_from_their_bond_lengths": {"C2H6Te": "C[Te]C, bound by 1 Te", "Cl": "[Cl-], bound by 1 Cl"}, "crystal": "The start is a measured structure (at 100 K, George et al., 2014, doi:10.1039/c3dt52991f; COD 7029109). As it's used here, it's in Pbcm and is made of molecules, with 4 C2H6AlCl3Te in a primitive cell.", "method": "Plane-wave PAW DFT in VASP 6.6.1, at 520 eV, without spin–orbit coupling. rev-vdW-DF2 relaxed the crystal, with its cell and in its starting symmetry unless a mode at Γ proved clearly unstable, and the free molecule. r²SCAN-D4, r²SCAN+rVV10 and, in all but the dearest crystals, PBE0-D4 are single points on those structures. The compound is taken to stay this crystal and to evaporate whole: melting, other crystal forms, the loss of a ligand and decomposition weren't calculated, so a value doesn't show that it can be sublimed. Each molecule is in a cube that keeps it over 9 Å from its images, with a dipole correction. The crystal's k-mesh is 3×2×2 for its energies, in a primitive cell of 6.2×10.4×13.1 Å. PBE0's exact exchange is cut off at 7 Å in both phases. No larger or smaller molecule was tried in the vapour. Every method shares rev-vdW-DF2's harmonic vibrations. The crystal has no thermal expansion or disorder, which overstates the entropy of sublimation and the pressure. The gas is ideal, with one conformer and any mirror image. Above its melting point the real pressure is the liquid's, which is lower. The vibrations come from finite differences, of 0.015 Å in the gas and 0.015 Å in the crystal, in a cell of 104 atoms at one k-point, with Phonopy and no dipole–dipole correction. Imaginary modes count as real, and none as under 8 cm⁻¹. By our own approximation, each group that can turn has a weak further spring, so that its entropy tends to a free rotor's and doesn't grow without limit.", "known_errors": ["In a check against measurements, rev-vdW-DF2 met our marks for enthalpies and temperatures, but missed our mark for changes between like compounds. They're mostly halides, carbonyls, cyclopentadienyls and β-diketonates, with no amide or alkoxide. Some vibrations, single points and gases' shapes were redone after its first scores.", "On 69 measured crystals the enthalpy's mean error was 13% in rev-vdW-DF2, 13% in r²SCAN-D4, 19% in r²SCAN+rVV10 and 11% in PBE0-D4, with biases of +8%, +3%, +17% and +3%. Part of that is the measurements', as two of one compound differ by 13% on average, in the 39 that have several. In rev-vdW-DF2 the change between 92 like pairs was off by 14 kJ/mol (81% of its mean size), with the right sign in 40 of the 53 changes of 10 kJ/mol or more.", "On 29, the kelvins at which a measured pressure is reached were off by 8%, 12%, 8% and 12%, in that order of methods, and the pressures by a mean 1.0, 1.6, 1.0 and 1.7 powers of ten. For the 16 metal-organics, hypothetical packings included, log10 of the calculated pressure over the measured one averaged +1.2, +1.9, +0.1 and +2.4, and 9 M(acac)3's entropies of sublimation were 12 to 20% too high, which r²SCAN+rVV10's high enthalpies offset.", "Hypothetical packings were off by 24% in 25 enthalpies and 15% in 6 temperatures, in rev-vdW-DF2. The worst temperature, ZrBr4's, was off by -44%.", "A second DFT program, our DFT code, repeated 44 early crystals' static energies on the same structures. It differed by a mean 1.5% in r²SCAN+rVV10, but was always lower in rev-vdW-DF2: by 4 to 7% for compounds with carbon, and by up to 18% for halides.", "In small crystals, 680 eV (six tested) or finer grids (five) moved the static energies by 0.6% at most. Another 3 Å on the least vacuum and the mesh's least repeat (eleven) moved them by up to 0.3%, or 2% in SbI3. A larger cell for the vibrations moved six crystals' entropies by up to 1.6%, and their lowest optical modes by up to 7%, but in 39 whose first cell had forces of over 0.04 eV/Å it moved the entropy by up to 6%, and in 17 of those a low mode by 10 to 58%. ", "For a random 30 early molecules of over 35 atoms, a longer search of the gas's shapes, from another seed, gained at most 0.6 kJ/mol (0.3% of the static energy). "], "spin": {"net_unpaired_electrons": "0", "about": "No other spin of the crystal's own molecule was calculated."}, "sublimation": [{"change": "Al(C2H6Te)Cl3, crystal → Al(C2H6Te)Cl3, gas", "static_energy_kJ_per_mol": {"rev-vdW-DF2": 105.2, "r²SCAN-D4": 95.9, "r²SCAN+rVV10": 105.0, "PBE0-D4": 104.7, "range": "9.3 kJ/mol, 9% of their mean size"}, "enthalpy_at_298_K_kJ_per_mol": {"rev-vdW-DF2": 99.6, "r²SCAN-D4": 90.3, "r²SCAN+rVV10": 99.5, "PBE0-D4": 99.1, "range": "9.3 kJ/mol, 10% of their mean size"}, "entropy_at_298_K_and_1_bar_J_per_mol_K": 214, "zero_point_change_kJ_per_mol": -3.7}], "vapour_pressure_over_the_crystal": {"°C": [25, 50, 100, 150], "log10_Pa": {"r²SCAN-D4": [0.4, 1.6, 3.5, 5.0], "r²SCAN+rVV10": [-1.2, 3.9], "PBE0-D4": [-1.2, 0.2, 2.3, 3.9]}, "K_at_which_it_is_133_Pa_(1_Torr)": {"rev-vdW-DF2": 370, "r²SCAN-D4": 336, "r²SCAN+rVV10": 370, "PBE0-D4": 369, "range": "34 K, 9% of their mean size"}}, "parts_of_the_first_static_energy_kJ_per_mol": {"parting_the_rigid_molecules_in_rev-vdW-DF2": 120.7, "their_relaxing_in_the_gas_in_rev-vdW-DF2": -15.5, "the_D4_term_of_r²SCAN-D4": 42.8, "the_D4_term_of_PBE0-D4": 85.6}, "in_rev-vdW-DF2": {"mean_bonds_Å": {"measured": {"Al–Cl": 2.124, "Al–Te": 2.687}, "relaxed_crystal": {"Al–Cl": 2.148, "Al–Te": 2.711}, "gas": {"Al–Cl": 2.125, "Al–Te": 2.739}}, "crystal": {"density_g_per_cm3": 2.278, "short_contacts_between_molecules_Å": {"Cl···H": 2.81, "Cl···C": 3.46, "C···C": 3.57, "Te···Al": 4.0}, "lowest_optical_modes_at_Γ_cm-1": "7 17 29 33 39 39 41 45 47 47 47 50", "space_group": "Pbcm", "hall_symbol": "-P 2c 2b", "cell_Å_and_degrees": [6.219, 13.09, 10.425, 90.0, 90.0, 90.0], "fractional_sites": "Te 0.6189 0.1415 0.2500; Cl 0.1916 0.9220 0.2500; Cl 0.6719 0.8780 0.0766; Al 0.5357 0.9382 0.2500; C 0.8612 0.1405 0.3977; H 0.9619 0.0726 0.3845; H 0.7794 0.1386 0.4907; H 0.9538 0.2112 0.3852"}, "gas": {"Al(C2H6Te)Cl3": {"search": "The learned potential OrbMol-v2 relaxed 16 shaken starts, with any groups turned, and no other isomer tried. DFT relaxed the shape that it has in the crystal's start, and the potential's lowest. They ended within 0.3 kJ/mol.", "ligand_atoms_at_bonding_distance": "Al has 3 Cl and 1 Te", "dipole_D": 6.54, "symmetry_within_0.3_Å": {"symmetry_number": 1}, "lowest_modes_cm-1": "21 56 78 103 104 114 121 127 153 153 170 254", "structure_Å": "Te 1.037 -0.516 0.792; Cl 0.283 1.945 -1.989; Cl -1.928 -0.851 -1.567; Cl -1.965 1.796 0.857; Al -0.890 0.777 -0.663; C -0.320 -1.941 1.674; C 1.650 -1.811 -0.820; H 0.265 -2.754 2.117; H -0.989 -2.300 0.884; H -0.887 -1.406 2.444; H 0.745 -2.185 -1.311; H 2.238 -1.199 -1.513; H 2.258 -2.622 -0.406"}}}, "run_times": ["r²SCAN single point on a molecule, to choose its spin, in VASP (13 atoms): 36 s on 16 vCPUs (AMD EPYC).", "rev-vdW-DF2 relaxation of a crystal and its cell in VASP (52 atoms): 140 s on 16 vCPUs (AMD EPYC).", "rev-vdW-DF2 force constants of a crystal by finite differences in VASP (104 atoms): 2,518 s on 16 vCPUs (AMD EPYC).", "phonons and free energies from the force constants, in Phonopy (52 atoms): 4 s on 4 vCPUs (AMD EPYC).", "single points on a crystal, up to r²SCAN+rVV10, in VASP (52 atoms): 172 s on 16 vCPUs (AMD EPYC).", "single points on a crystal, up to PBE0, in VASP (52 atoms): 1,319 s on 16 vCPUs (AMD EPYC).", "rev-vdW-DF2 single point on a molecule in its crystal's shape, in VASP (13 atoms): 69 s on 16 vCPUs (Intel Xeon).", "a search of a molecule's shapes, with the learned potential OrbMol-v2 (13 atoms): 16 s on 8 vCPUs (AMD EPYC).", "rev-vdW-DF2 relaxation of a molecule in VASP, 2 runs (13 atoms): 132 to 545 s each on 16 vCPUs (AMD EPYC).", "rev-vdW-DF2 force constants of a molecule by finite differences in VASP (13 atoms): 1,535 s on 16 vCPUs (AMD EPYC).", "single points on a molecule, up to r²SCAN+rVV10, in VASP (13 atoms): 174 s on 16 vCPUs (AMD EPYC).", "single points on a molecule, up to PBE0, in VASP (13 atoms): 128 s on 16 vCPUs (AMD EPYC)."]}